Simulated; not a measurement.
{"formula": "Cs2KUTe4", "space_group": "P2/m", "property": "electric field gradients and quadrupole couplings", "method": {"name": "r²SCAN+rVV10", "program": "dft", "known_error": "In our tests on 74 crystals, none a known magnet or with a U, 83 quadrupole couplings lay typically 10% from the measured ones, but small ones can be far off, and in four salts with nearly degenerate d orbitals Fe's Mössbauer splittings were mostly 1.6 to 3 times too large."}, "notes": ["The gradients are for atoms at rest. Vzz is the tensor's principal value of largest size. A coupling is the size of eQVzz/h, for the isotope's tabulated quadrupole moment Q (Stone, IAEA, INDC(NDS)-0833, 2021). A site's number counts its element's sites in the structure's order.", "Spin–orbit coupling is left out, which can move the gradients at and beside U and Te. In our tests it moved some heavy elements' by next to nothing, and Bi's in Bi₂Se₃ by over half.", "The gradients are those of the magnetic state, whose order, uneven filling of the orbitals or slight distortion can give a site a gradient or an asymmetry that the structure's symmetry forbids. Where it makes a site's atoms differ, the largest is given. An NQR line leaves out the hyperfine field of that order, which would split it.", "The remaining notes are on the crystal's structure and ground state.", "A partly filled 5f shell has several states in r²SCAN, and a calculation can end in one that is up to 0.1 eV per atom above the lowest, with another gap and another ranking of the magnetic orders.", "The ground state's moments on uranium are the spins alone, without the orbital moments that spin–orbit coupling brings. The real moments on uranium, and their order, may be quite different, or they may vanish.", "r²SCAN+rVV10 can choose the wrong magnetic order, or give one to a crystal that really has none."], "caution": "Some of these results are doubtful; see the notes after them.", "structure": {"cell": {"a": 8.446, "b": 4.671, "c": 9.088, "beta": 106.57}, "sites": [["Cs", "1a", 0, 0, 0], ["Cs", "1e", 0.5, 0.5, 0], ["K", "1f", 0, 0.5, 0.5], ["U", "1g", 0.5, 0, 0.5], ["Te", "2m", 0.2789, 0, 0.6959], ["Te", "2n", 0.3013, 0.5, 0.3129]], "relaxed_in": "r²SCAN+rVV10", "starting_structure": "a calculated one from the Alexandria database"}, "values": {"sites": {"Cs1": {"Vzz_1e21_V_per_m2": -6.2, "asymmetry": 0.65, "isotope": "133Cs", "quadrupole_coupling_size_MHz": 0.514, "highest_NQR_line_MHz": 0.105}, "Cs2": {"Vzz_1e21_V_per_m2": -9.62, "asymmetry": 0.34, "isotope": "133Cs", "quadrupole_coupling_size_MHz": 0.798, "highest_NQR_line_MHz": 0.169}, "K": {"Vzz_1e21_V_per_m2": -0.96, "asymmetry": 0.84, "Vzz_axis": "at 49° to its shortest bond (to Te)", "isotope": "39K", "quadrupole_coupling_size_MHz": 1.4, "highest_NQR_line_MHz": 0.78}, "U": {"Vzz_1e21_V_per_m2": null}, "Te1": {"Vzz_1e21_V_per_m2": 5.81, "asymmetry": 0.1}, "Te2": {"Vzz_1e21_V_per_m2": -14.0, "asymmetry": 0.18}}}, "ground_state": {"method": "r²SCAN+rVV10", "program": "dft", "energy_above_hull_meV_per_atom": 68, "magnetic_order": "antiferromagnetic"}, "notes_on_the_results": {"notes": ["In 10²¹ V/m², Vzz comes out as −24.7 (asymmetry 0.71) at U. That isn't given as a value, since the f shell may be partly filled, and this calculation can't be relied on for which of its orbitals are filled.", "Where the asymmetry is near 1, Vzz's sign and axis say little.", "The remaining notes are on the crystal's structure and ground state.", "In r²SCAN+rVV10, a gap as narrow as this crystal's is often half the real one, or less."]}, "run_times": {"this_property": ["r²SCAN+rVV10 single point with electric field gradients (16 atoms, 150 k-points, spin-polarised): 81 s on 16 vCPUs (Intel Xeon)."]}}